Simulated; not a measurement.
{"subject": "Diffusion of one Mo adatom on Mo(211)", "series": ["Adatoms on Mo(211), in which the adatom changes", "Mo adatoms on metals' bcc (211) faces, in which the substrate's metal changes", "Metals' own adatoms on metals' bcc (211) faces, in which the metal changes"], "substrate": "The cell has Mo₈₄ and one adatom, in 10.89 × 13.34 Å at 90°, and is 23.2 Å high. It was cut from the bcc crystal (a = 3.143 Å in r²SCAN+rVV10), with close-packed rows along x, and its lowest 36 atoms are held. The clean slab was relaxed in each semilocal method, also from one random shake, which found nothing lower by over 0.02 eV. No other reconstruction was tried, whatever the real face does.", "method": {"r²SCAN+rVV10": "Plane-wave PAW in the DFT code, with a cutoff of 450 eV (the middle of a smooth one), 3 × 3 k-points centred on Γ, Gaussian smearing of 0.15 eV extrapolated to zero, and a dipole correction. Sites and saddles were run without spin, unless a test of each found a lower magnetic state. Each site and saddle is converged to 0.03 eV/Å on DFT's own forces, and each saddle's DFT curvature along its path is negative or nearly zero, unless a doubt says otherwise. Forces had an SCF tolerance of 1e-6 eV an atom, which is looser than the default. Each energy had the default, and the program's search for lower electronic states. In a magnetic slab that search keeps the order of the slab's moments.", "PBEsol": "Converged in the same way at its own lattice constant (-0.4%), with a cutoff of 420 eV. Its points began at r²SCAN+rVV10's, and it had no search of its own for other sites or paths.", "RPBE": "Converged in the same way at its own lattice constant (+1.0%), with a cutoff of 420 eV. Its points began at r²SCAN+rVV10's, and it had no search of its own for other sites or paths.", "search": "The learned potential PET-MAD-S v1.6.0, corrected to this case's 20 r²SCAN+rVV10 points, proposed the structures. From 9 unlike places it found 1 site and traced 2 paths between sites, and 4 exchanges with one surface atom, of which DFT followed the lowest if it came within about 0.6 eV of the hops. Every energy here is DFT's, but which sites a saddle joins, and the stability of each point in other directions, rest on that corrected potential.", "left_out": "The energies have no zero-point or thermal part, and no spin–orbit coupling. The cell is neutral, and the surface has no defects but those named."}, "known_errors": ["Against 87 measured barriers on flat faces, mostly of metals, r²SCAN+rVV10's median error is 26% (0.08 eV), more often too high than too low, which misses our mark of 20%. Between cases that share an adatom or a substrate and differ by over 0.1 eV, it has the right order in 169 of 186 pairs, with a mean error of 47% of the mean difference. The measurements have errors too, and those of different laboratories sometimes differ severalfold. On the 67 that all three have, the median errors are 25% in r²SCAN+rVV10, 26% in PBEsol and 19% in RPBE.", "Against 26 measured adsorption energies of metal atoms, nearly all on metals, r²SCAN+rVV10's median error is 26% (0.53 eV; always guessing the measured median gives 15%), and it binds too strongly in 21. That misses our mark of 10%.", "A harder search from other starts, begun on another potential, was made for 24 random cases of this sort. It changed none of 31 barriers by over 0.03 eV, and 2 more had a value in only one of the searches. Rearranged structures are only met by chance, and it met one over 0.1 eV below the usual search's lowest in 1 of those cases. In one its lowest site was 1.6 eV (20%) higher.", "In 15 random cases on flat metals, two more layers with a finer k-mesh and more vacuum changed barriers by a mean of 0.01 eV (2% of their mean size) and at most 0.03 eV, and adsorption energies by a mean of 0.04 eV (1% or less of their mean size) and at most 0.14 eV. In 1 case the larger cell gave no barrier. In one more the two cells' lowest sites were unlike structures, 2.8 eV apart.", "In 11 random cases on flat metals, a wider cell changed barriers by a mean of 0.01 eV (3% of their mean size) and at most 0.07 eV, and adsorption energies by a mean of 0.04 eV (1% of their mean size) and at most 0.11 eV. In one more the two cells' lowest sites were unlike structures, 1.1 eV apart."], "meanings": "An adsorption energy is from the clean slab and the free atom, and is negative where the atom binds. A barrier for hopping is the highest saddle on the lowest route that was found from the adatom's lowest site to a copy of it, less that site's energy. A structure counts as rearranged, and not as a site, if an atom of the slab has left its place, or if the adatom lies over 2 Å below where it would touch the slab from above (by covalent radii). In an exchange the adatom takes a surface atom's place, and that atom becomes the adatom. Its barrier also counts from the lowest site.", "doubts": ["Some of these results are doubtful; see the notes after them."], "energies_eV": {"barrier for hopping, in the easiest direction": {"r²SCAN+rVV10": 0.624, "PBEsol": 0.636, "RPBE": 0.606}, "barrier for hopping, in any other direction": {"r²SCAN+rVV10": 2.297, "PBEsol": 2.361, "RPBE": 2.087}, "barrier for exchange with a surface atom": {"r²SCAN+rVV10": 1.249, "PBEsol": 1.199, "RPBE": 1.103}, "adsorption energy": {"r²SCAN+rVV10": -5.052, "PBEsol": -6.237, "RPBE": -4.872}}, "agreement_between_methods": ["The barrier for hopping spans 0.030 eV among these 3 methods, or 5% of their mean size.", "The adsorption energy spans 1.365 eV among these 3 methods, or 25% of their mean size.", "Of the easiest hop and exchange, the easiest hop is lower in r²SCAN+rVV10, PBEsol and RPBE.", "They agree on the sign of each energy that more than one of them gives."], "rates_per_second": {"about": "At 25, 100, 250 and 400 °C, for crossing one copy of that saddle from the site that its barrier counts from, by transition-state theory with no tunnelling or recrossing. Every method takes r²SCAN+rVV10's prefactors, which treat the adatom alone, on a held slab, as a quantum harmonic oscillator. The prefactors haven't been checked against measurements, and an error of 0.1 eV in a barrier changes a rate 49-fold at 25 °C and 5.6-fold at 400 °C.", "hopping, in the easiest direction": {"prefactor": "3.0e12, 3.0e12, 3.0e12, 3.0e12 (from vibrations of 2.3, 2.9 and 6.3 THz at the site, and 2.2 and 6.4 THz across the saddle)", "r²SCAN+rVV10": "8.6e1, 1.1e4, 2.9e6, 6.4e7", "PBEsol": "5.4e1, 7.8e3, 2.2e6, 5.2e7", "RPBE": "1.7e2, 2.0e4, 4.4e6, 8.7e7", "fastest_over_slowest": "3.2, 2.5, 1.9, 1.7"}, "hopping, in any other direction": {"prefactor": "1.8e12, 1.8e12, 1.8e12, 1.8e12 (from vibrations of 2.3, 2.9 and 6.3 THz at the site, and 3.7 and 6.6 THz across the saddle)", "r²SCAN+rVV10": "2.6e-27, 1.7e-19, 1.3e-10, 1.1e-5", "PBEsol": "2.2e-28, 2.3e-20, 3.2e-11, 3.7e-6", "RPBE": "9.3e-24, 1.1e-16, 1.4e-8, 4.2e-4", "fastest_over_slowest": "4.3e4, 5.0e3, 4.4e2, 1.1e2"}, "exchange with a surface atom": {"prefactor": "3.0e12, 3.0e12, 3.0e12, 3.0e12 (assumed to be that for hopping in the easiest direction, so these rates may be tenfold off or more)", "r²SCAN+rVV10": "2.3e-9, 4.1e-5, 2.8e0, 1.3e3", "PBEsol": "1.6e-8, 1.9e-4, 8.5e0, 3.2e3", "RPBE": "6.9e-7, 3.8e-3, 7.1e1, 1.7e4", "fastest_over_slowest": "2.9e2, 94, 25, 12"}}, "routes_in_r²SCAN+rVV10": {"barrier for hopping, in the easiest direction": "The route runs along the close-packed rows. On the corrected potential the route has 1 move, of 2.7 Å, and advances by (2.7, 0.0) Å.", "barrier for hopping, in any other direction": "The route runs across the close-packed rows. On the corrected potential the route has 1 move, of 4.5 Å, and advances by (0.0, 4.5) Å.", "barrier for exchange with a surface atom": "On the corrected potential the Mo atom that is pushed out ends 5.2 Å from where the adatom was, across the close-packed rows."}, "sites_and_saddles_in_r²SCAN+rVV10": {"lowest site": {"nearest_neighbours_A": "1 Mo at 2.39, 2 Mo at 2.60", "height_over_the_clean_slab's_outermost_atom_A": 1.1, "most_displaced_atom_of_the_slab": "Mo, by 0.06 Å", "adatom's_Bader_charge_e": -0.19, "adatom's_Hirshfeld_moment_muB": 0.03, "cell's_moment_muB": 0.46, "change_in_the_work_function_eV": -0.07, "atoms_around_the_adatom_A": "Mo 0.00 0.00 0.00; Mo 0.86 0.00 -2.23; Mo -0.95 2.17 -1.06; Mo -0.95 -2.17 -1.06; Mo -1.93 0.00 -2.17; Mo 1.77 2.20 -1.07; Mo 1.77 -2.21 -1.07; Mo -0.13 2.22 -3.47; Mo -0.13 -2.22 -3.47; Mo 3.57 0.00 -2.19"}, "saddle of the hop in the easiest direction": {"energy_over_the_lowest_site_eV": 0.624, "nearest_neighbours_A": "1 Mo at 2.34, 1 Mo at 2.56, 1 Mo at 2.60", "height_over_the_clean_slab's_outermost_atom_A": 1.05, "most_displaced_atom_of_the_slab": "Mo, by 0.18 Å", "adatom's_Bader_charge_e": -0.15, "adatom's_Hirshfeld_moment_muB": 0.06, "cell's_moment_muB": 0.48, "change_in_the_work_function_eV": 0.0, "adatom's_rough_share_of_the_motion_along_the_path": 0.95, "atoms_around_the_adatom_A": "Mo 0.00 0.00 0.00; Mo -0.27 0.03 -2.32; Mo 0.72 -2.24 -0.99; Mo 0.71 2.30 -1.00; Mo -2.00 -2.17 -1.04; Mo -2.00 2.23 -1.03; Mo 2.47 0.03 -2.07; Mo -2.97 0.03 -2.10; Mo 3.38 -2.21 -1.01; Mo 3.38 2.27 -1.02"}, "saddle of the hop in another direction": {"energy_over_the_lowest_site_eV": 2.297, "nearest_neighbours_A": "1 Mo at 2.25, 1 Mo at 2.28", "height_over_the_clean_slab's_outermost_atom_A": 1.76, "most_displaced_atom_of_the_slab": "Mo, by 0.12 Å", "adatom's_Bader_charge_e": -0.03, "adatom's_Hirshfeld_moment_muB": 0.07, "cell's_moment_muB": 0.6, "change_in_the_work_function_eV": -0.18, "adatom's_rough_share_of_the_motion_along_the_path": 0.96, "atoms_around_the_adatom_A": "Mo 0.00 0.00 0.00; Mo 1.42 0.00 -1.75; Mo -1.50 0.00 -1.72; Mo 0.33 -2.22 -2.82; Mo 0.33 2.23 -2.82; Mo -0.56 0.00 -4.13"}, "saddle of the exchange": {"energy_over_the_lowest_site_eV": 1.249, "nearest_neighbours_A": "1 Mo at 2.23, 1 Mo at 2.49", "height_over_the_clean_slab's_outermost_atom_A": 0.76, "most_displaced_atom_of_the_slab": "Mo, by 1.36 Å, with its neighbours 1 Mo at 2.23, 1 Mo at 2.49 Å", "adatom's_Bader_charge_e": -0.09, "adatom's_Hirshfeld_moment_muB": -0.01, "cell's_moment_muB": 0.45, "change_in_the_work_function_eV": -0.14, "adatom's_rough_share_of_the_motion_along_the_path": 0.47, "atoms_around_the_adatom_A": "Mo 0.00 0.00 0.00; Mo 0.00 -2.23 0.00; Mo -1.12 1.16 -1.90; Mo 1.70 1.11 -1.87; Mo 2.56 -1.11 -0.76; Mo -2.64 -1.11 -0.81; Mo 0.64 -1.11 -3.00; Mo -0.12 3.31 -0.76; Mo -2.02 -1.11 -3.16; Mo -1.12 -3.38 -1.89; Mo 1.70 -3.34 -1.87"}}, "clean_surface": {"work_function_eV": {"r²SCAN+rVV10": 4.17, "PBEsol": 4.17, "RPBE": 3.91}, "top_layer's_d_band_centre_from_the_Fermi_level_eV": {"r²SCAN+rVV10": {"Mo": -0.21}}, "largest_Hirshfeld_moment_of_an_atom_muB": {"r²SCAN+rVV10": 0.22, "PBEsol": 0.0, "RPBE": 0.0}}, "free_atom": {"moment_muB": {"r²SCAN+rVV10": 6.0, "PBEsol": 6.0, "RPBE": 6.0}}, "notes_on_the_results": {"doubts": ["For the saddle of the hop in another direction, the program warned in r²SCAN+rVV10 that it couldn't confirm the electronic state as the lowest.", "The clean slab is magnetic in r²SCAN+rVV10 (up to 0.22 μB on an atom), but not in PBEsol and RPBE. That magnetism may be an error of the functional, which its values then carry."]}, "run_times": ["r²SCAN+rVV10 relaxation of a bulk metal in the DFT code (1 atoms): 9 s on 8 vCPUs (AMD EPYC).", "r²SCAN+rVV10 relaxation of a clean slab (84 atoms): 2,131 s on 16 vCPUs (AMD EPYC).", "search for sites and paths on the learned potential PET-MAD-S v1.6.0 (85 atoms): 173 s on 8 vCPUs (Intel Xeon).", "r²SCAN+rVV10 single points that steer the search in the DFT code, 4 runs (85 atoms): 571 to 1,582 s each on 16 vCPUs (AMD EPYC).", "search for sites and paths on the learned potential PET-MAD-S v1.6.0, corrected to the DFT points so far, 3 runs (85 atoms): 111 to 391 s each on 8 vCPUs (AMD EPYC).", "r²SCAN+rVV10 points that settle a minimum, and its search for lower states, in the DFT code (85 atoms): 3,030 s on 16 vCPUs (AMD EPYC).", "r²SCAN+rVV10 points that settle a saddle, and its search for lower states, in the DFT code, 3 runs (85 atoms): 2,237 to 5,342 s each on 16 vCPUs (AMD EPYC).", "r²SCAN+rVV10 single point of a clean slab, with the search for lower states, in the DFT code (84 atoms): 2,612 s on 16 vCPUs (AMD EPYC).", "r²SCAN+rVV10 states of a free atom in the DFT code (1 atoms): 25 s on 8 vCPUs (AMD EPYC).", "r²SCAN+rVV10 single points for the adatom's vibrations in the DFT code, 3 runs (85 atoms): 1,172 to 1,291 s each on 16 vCPUs (AMD EPYC).", "PBEsol relaxation of a bulk metal in the DFT code (1 atoms): 7 s on 8 vCPUs (AMD EPYC).", "PBEsol relaxation of a clean slab, 2 runs (84 atoms): 53 to 301 s each on 16 vCPUs (AMD EPYC).", "PBEsol single point of a clean slab, with the search for lower states, in the DFT code (84 atoms): 290 s on 16 vCPUs (AMD EPYC).", "PBEsol states of a free atom in the DFT code (1 atoms): 10 s on 8 vCPUs (AMD EPYC).", "PBEsol points that settle a minimum, and its search for lower states, in the DFT code (85 atoms): 303 s on 16 vCPUs (AMD EPYC).", "PBEsol points that settle a saddle, and its search for lower states, in the DFT code, 3 runs (85 atoms): 336 to 486 s each on 16 vCPUs (AMD EPYC).", "RPBE relaxation of a bulk metal in the DFT code (1 atoms): 7 s on 8 vCPUs (AMD EPYC).", "RPBE relaxation of a clean slab, 2 runs (84 atoms): 43 to 375 s each on 16 vCPUs (AMD EPYC).", "RPBE single point of a clean slab, with the search for lower states, in the DFT code (84 atoms): 322 s on 16 vCPUs (AMD EPYC).", "RPBE states of a free atom in the DFT code (1 atoms): 9 s on 8 vCPUs (AMD EPYC).", "RPBE points that settle a minimum, and its search for lower states, in the DFT code (85 atoms): 337 s on 16 vCPUs (AMD EPYC).", "RPBE points that settle a saddle, and its search for lower states, in the DFT code, 3 runs (85 atoms): 401 to 493 s each on 16 vCPUs (AMD EPYC)."]}